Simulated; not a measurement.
{"series": "Loss of an alkene from OEt in Ga(OEt)Z2, in the gas", "what_changes": "the ligand Z, which stays", "about": "These values are gathered from the members' own records, and the series may have further members that aren't given here. A pair of members is compared in the methods that have both. The methods disagree on it if two put it in opposite orders, each by more than any stated margin, and it's otherwise too close to tell if one is within that margin. Signs are counted likewise. A percentage is null where the mean size is within the margin. Agreement between methods doesn't show that they're right.", "quantities": [{"quantity": "the reaction's enthalpy at 298 K, in kJ/mol", "methods_and_checks": ["Single points, in Gaussian bases, on PBE0-D3(BJ) structures, with shared vibrational and spin–orbit terms. CCSD(T) is in a triple-zeta basis, with MP2's correction to quadruple zeta. A member may never have been made. The check that follows covers only the members that are marked as within it. On 16 measured enthalpies of reductive elimination (of H2, CH4, SiH4 or a halogen, mostly from groups 13 and 14), ωB97M-V is off by a mean of 11 kJ/mol (3.7%), and passes the marks that were set beforehand."], "members": [{"member": "GaH2(OEt) (Z = H)", "ωB97M-V": 53.0, "PBE0-D3(BJ)": 65.9, "r²SCAN-D4": 60.5, "ωB97M(2)": 54.8, "CCSD(T)": 48.9}, {"member": "GaMe2(OEt) (Z = Me)", "ωB97M-V": 53.5, "PBE0-D3(BJ)": 66.0, "r²SCAN-D4": 60.4, "ωB97M(2)": 54.8, "CCSD(T)": 49.2}, {"member": "Ga(OEt)3 (Z = OEt, ethoxo)", "ωB97M-V": 52.7, "PBE0-D3(BJ)": 64.8, "r²SCAN-D4": 59.6, "ωB97M(2)": 54.0, "CCSD(T)": 48.1}], "agreement": {"margin": 4.0, "all methods": {"on_each_member's_sign": {"agree": 3, "disagree": 0}, "on_each_pair's_order": {"agree": 0, "disagree": 0, "too_close_to_tell": 3}}, "PBE0-D3(BJ) against ωB97M-V": {"on_each_member's_sign": {"agree": 3, "disagree": 0}, "on_each_pair's_order": {"agree": 0, "disagree": 0, "too_close_to_tell": 3}, "mean_difference": 12.5, "mean_absolute_difference_as_percent_of_the_mean_size": 23.6, "mean_absolute_difference_in_changes_between_members_as_percent_of_their_mean_size": null}, "r²SCAN-D4 against ωB97M-V": {"on_each_member's_sign": {"agree": 3, "disagree": 0}, "on_each_pair's_order": {"agree": 0, "disagree": 0, "too_close_to_tell": 3}, "mean_difference": 7.1, "mean_absolute_difference_as_percent_of_the_mean_size": 13.4, "mean_absolute_difference_in_changes_between_members_as_percent_of_their_mean_size": null}, "ωB97M(2) against ωB97M-V": {"on_each_member's_sign": {"agree": 3, "disagree": 0}, "on_each_pair's_order": {"agree": 0, "disagree": 0, "too_close_to_tell": 3}, "mean_difference": 1.47, "mean_absolute_difference_as_percent_of_the_mean_size": 2.8, "mean_absolute_difference_in_changes_between_members_as_percent_of_their_mean_size": null}, "CCSD(T) against ωB97M-V": {"on_each_member's_sign": {"agree": 3, "disagree": 0}, "on_each_pair's_order": {"agree": 0, "disagree": 0, "too_close_to_tell": 3}, "mean_difference": -4.33, "mean_absolute_difference_as_percent_of_the_mean_size": 8.2, "mean_absolute_difference_in_changes_between_members_as_percent_of_their_mean_size": null}}}, {"quantity": "the saddle point's enthalpy over the separate reactants at 298 K, in kJ/mol", "methods_and_checks": ["Single points, in Gaussian bases, on PBE0-D3(BJ) structures, with shared vibrational and spin–orbit terms. CCSD(T) is in a triple-zeta basis, with MP2's correction to quadruple zeta. A member may never have been made. The check that follows covers only the members that are marked as within it. A check on 9 measured activation energies (of β-hydride elimination from alkyls of B, Al and Ga, and of the decay of SiH4, Si2H6 and GeH4) missed its marks, as only 5 gave a saddle in PBE0. With ωB97M-V added for such saddles, 9 of the same cases give one, and ωB97M-V is off by a mean of 10 kJ/mol (6.3%), and most on Si2H6, whose saddle lies under its products. Its changes between like molecules are 83% off, and too few are clear for a verdict."], "members": [{"member": "GaH2(OEt) (Z = H)", "ωB97M-V": 261.2, "PBE0-D3(BJ)": 256.4, "r²SCAN-D4": 244.1, "ωB97M(2)": 262.6, "CCSD(T)": 264.9}, {"member": "GaMe2(OEt) (Z = Me)", "ωB97M-V": 260.6, "PBE0-D3(BJ)": 255.6, "r²SCAN-D4": 246.5, "ωB97M(2)": 262.9, "CCSD(T)": 264.5}, {"member": "Ga(OEt)3 (Z = OEt, ethoxo)", "ωB97M-V": 257.4, "PBE0-D3(BJ)": 252.0, "r²SCAN-D4": 237.8, "ωB97M(2)": 257.5, "CCSD(T)": 259.8}], "agreement": {"margin": 4.0, "all methods": {"on_each_member's_sign": {"agree": 3, "disagree": 0}, "on_each_pair's_order": {"agree": 0, "disagree": 0, "too_close_to_tell": 3}}, "PBE0-D3(BJ) against ωB97M-V": {"on_each_member's_sign": {"agree": 3, "disagree": 0}, "on_each_pair's_order": {"agree": 0, "disagree": 0, "too_close_to_tell": 3}, "mean_difference": -5.07, "mean_absolute_difference_as_percent_of_the_mean_size": 2.0, "mean_absolute_difference_in_changes_between_members_as_percent_of_their_mean_size": null}, "r²SCAN-D4 against ωB97M-V": {"on_each_member's_sign": {"agree": 3, "disagree": 0}, "on_each_pair's_order": {"agree": 0, "disagree": 0, "too_close_to_tell": 3}, "mean_difference": -16.9, "mean_absolute_difference_as_percent_of_the_mean_size": 6.5, "mean_absolute_difference_in_changes_between_members_as_percent_of_their_mean_size": null}, "ωB97M(2) against ωB97M-V": {"on_each_member's_sign": {"agree": 3, "disagree": 0}, "on_each_pair's_order": {"agree": 0, "disagree": 0, "too_close_to_tell": 3}, "mean_difference": 1.27, "mean_absolute_difference_as_percent_of_the_mean_size": 0.5, "mean_absolute_difference_in_changes_between_members_as_percent_of_their_mean_size": null}, "CCSD(T) against ωB97M-V": {"on_each_member's_sign": {"agree": 3, "disagree": 0}, "on_each_pair's_order": {"agree": 0, "disagree": 0, "too_close_to_tell": 3}, "mean_difference": 3.33, "mean_absolute_difference_as_percent_of_the_mean_size": 1.3, "mean_absolute_difference_in_changes_between_members_as_percent_of_their_mean_size": null}}}]}